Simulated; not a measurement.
{"formula": "CoSn", "space_group": "P6_3/mmc", "property": "relaxed structure and formation energy", "method": {"name": "r²SCAN", "program": "our DFT code", "known_error": "On magnetic metals in our tests, it missed measured formation enthalpies by 0.08 eV per atom and volumes by 2% on average. Its competing phases and elements may have used any of our builds. Put on one zero, their energies agreed within 0.13 meV per atom in nine of ten, but about one magnetic run in fifty ended in another state."}, "notes": ["A learned potential took the relaxation's first steps, and DFT finished it. No distortion of lower symmetry was looked for, except any that an order of spins or orbitals brings, so the crystal may be unstable against one.", "The values with spin–orbit coupling rest on a further run, with no atom moved and the spins started along c. All the others leave it out.", "The hull is built from a list of measured and predicted phases of these elements, in the same method. Most of those were relaxed by a learned potential and then loosely by DFT, which in a few left the potential's cell as it was.", "In our tests the cohesive energies of 22 transition metals missed by 0.4 eV per atom on average, and a compound carries its elements' errors in proportion.", "The states at the Fermi level are averaged over about 0.1 eV.", "The formation energy is relative to ferromagnetic fcc Co (lower in r²SCAN than its usual form) and grey Sn.", "r²SCAN puts the magnetic metals Cr, Fe and Co too low in energy beside many of their compounds, so one that has been made can seem unstable, most of all where that element is among its competing phases. In our tests, the formation energies of CoSb, Co₂P, Zr₂Co, HfCo₂, FeGe, FeSi and Cr₃Si lay about 0.1 to 0.2 eV per atom above measured ones, but those of Pt's alloys with Cr or Fe (CrPt₃, FePt, FePt₃ and Fe₃Pt) lay about as far below. r²SCAN puts grey tin, the reference for Sn, about 0.1 eV per atom too far below white tin, the metal (against the real difference in Mehl et al., arXiv:2010.07168). So a metal's formation energy can be about 0.1 eV too high for each Sn atom, as our fit to measured intermetallics also finds, with a wide scatter. That changes its energy above the hull only where elemental Sn is a competing phase.", "r²SCAN can give a metal moments that are too large, or that the real one lacks, and can choose the wrong order."], "caution": "Some of these results are doubtful; see the notes after them.", "values": {"formation_energy_eV_per_atom": 0.086, "energy_above_hull_meV_per_atom": 86, "cohesive_energy_eV_per_atom": 3.91, "band_gap_eV": 0.0, "states_at_fermi_level_per_eV_per_atom": 0.51, "unenhanced_sommerfeld_coefficient_mJ_per_K2_per_mol_of_atoms": 1.2, "density_g_per_cm3": 8.53, "volume_Å3_per_atom": 17.3, "magnetic_order": "antiferromagnetic", "kind_of_order_is_decided_in_this_method": false, "net_moment_μB_per_formula_unit": 0.0, "formation_energy_with_spin_orbit_eV_per_atom": 0.088, "band_gap_with_spin_orbit_eV": 0.0, "states_at_fermi_level_with_spin_orbit_per_eV_per_atom": 0.51, "dimensions_of_bonding": 3, "is_polar": false, "nearest_neighbours_Å": {"Co–Co": 2.41, "Co–Sn": 2.64}, "neighbours": {"Co": "2 Co at 2.41 Å and 6 Sn at 2.64 Å", "Sn": "6 Co at 2.64 Å and 6 Sn at 3.37 Å"}, "lowest_mixture_of_other_formulas": [{"formula": "Co", "share_of_atoms": 0.5}, {"formula": "Sn", "share_of_atoms": 0.5}], "energy_above_that_mixture_meV_per_atom": 86}, "measured": ["Measured on CoSn (P6/mmm): band gap 0 eV (metallic, no gap).", "Measured on CoSn (P6/mmm): formation enthalpy -7 kcal/mol (298 K).", "Measured on CoSn (P6/mmm): formation enthalpy -7 kcal/mol, or -0.15 eV/atom (298 K)."], "structure": {"cell": {"a": 4.069, "c": 4.827}, "sites": [["Co", "2a", 0, 0, 0], ["Sn", "2c", "1/3", "2/3", 0.25]], "relaxed_in": "r²SCAN", "before_relaxation": {"source": "a calculated one from the Alexandria database", "space_group": "P6_3/mmc", "cell": {"a": 4.027, "c": 4.954}, "sites": [["Co", "2a", 0, 0, 0], ["Sn", "2c", "1/3", "2/3", 0.25]]}}, "repeats": [{"of": "relaxation and ground state", "report": ["VASP relaxed CoSn again in r²SCAN, from our DFT code's structure but with its own starting spins, with VASP's own PAW files and energies of the elements. Our DFT code's values are in brackets.", "It has space group P6_3/mmc, with a = 4.073 Å (4.069 Å), c = 4.822 Å (4.827 Å).", "Formation energy: 0.088 eV per atom (0.086).", "Volume: 17.32 Å³ per atom (17.30).", "Gap: 0.00 eV (0.00).", "Net moment: 0.00 μB per formula unit (0.00).", "Largest site moment: 1.35 μB (1.35).", "Magnetism: undecided, since the lowest states are too close to rank with confidence. One has a net moment of 1.1 μB per formula unit, and the results here are for another, which is antiferromagnetic, with no net moment. Spins are parallel out to 2.41 Å, and opposed in 2/3 of the Co–Co pairs at 4.07 Å and in 2/3 at 4.73 Å. The spins form (110) layers 2.0 Å apart, two up and two down. The moments within atomic spheres, whose radii are about 0.4 of each atom's shortest bond and so grow with it, are Co ±1.35 μB.", "This is the lowest state found from eight collinear starts. On the structure relaxed from parallel spins, rougher runs with fewer k-points give the states these energies in meV per Co, by the share of Co–Co pairs that are opposed: this order (none at 2.40 Å, 2/3 at 4.08 Å and 1/3 at 7.06 Å), −0.9; parallel, 0; none at 2.40 Å, 2/3 at 4.08 Å and 2/3 at 7.06 Å, +9.7; half at 2.40 Å, 2/3 at 4.08 Å and 2/3 at 7.06 Å, +137; all at 2.40 Å, none at 4.08 Å and none at 7.06 Å (0.7 μB on Co), +292. With each relaxed and with the full k-points, this state lies 1.8 meV per Co below parallel spins. The list leaves out further states, from +143 up.", "This order shifts atoms by up to 0.03 Å, which is averaged out in the structure above."], "run_times": {"this_calculation": ["The learned potential PET-OMat, finite-difference Hessian to precondition DFT's relaxation, 13 runs: from 7 s to 16 s (both of those: 4 atoms) on 4 vCPUs, summing to 2.1 min."]}}], "notes_on_the_results": {"notes": ["Another structure of this formula, one from the Materials Project in space group P6/mmm, lies 21 meV per atom below the crystal. That structure has a formation energy of 0.065 eV per atom and 16.6 Å³ per atom, and is listed with 6 atoms in its primitive cell. On its own mesh of k-points, that structure's gap is zero in r²SCAN. The Materials Project or the COD lists a sample in that space group.", "The relaxed crystal is itself among the listed phases, one built by analogy with a form of NiSn.", "The magnetic order is undecided, since the lowest states are too close to rank with confidence.", "In its magnetic order, a distortion shifts atoms by up to 0.03 Å, which is averaged out in the structure that is given."]}, "run_times": {"relaxation_and_ground_state": ["The learned potential PET-OMat, first guess at the structure, which DFT may not use (4 atoms): 10 s on 4 vCPUs (Intel Xeon).", "Our DFT code, r²SCAN single point, 8 runs: from 6 s (4 atoms, 180 k-points, spin-polarised) to 22 s (8 atoms, 432 k-points, spin-polarised, light settings) on 4 vCPUs, summing to 96 s.", "Our DFT code, r²SCAN single point, 4 runs (spin-polarised): from 15 s (16 atoms, 288 k-points, light settings) to 47 s (16 atoms, 896 k-points) on 16 vCPUs (AMD EPYC), summing to 1.7 min.", "Our DFT code, r²SCAN relaxation, 4 runs (4 atoms): from 9 s (700 k-points, 4 steps) to 16 s (648 k-points, spin-polarised, 5 steps) on 4 vCPUs, summing to 49 s.", "Our DFT code, r²SCAN relaxation, 6 runs (spin-polarised): from 10 s (4 atoms, 3,584 k-points, 4 steps) to 62 s (16 atoms, 896 k-points, 4 steps) on 16 vCPUs (AMD EPYC), summing to 3.0 min.", "Our DFT code, r²SCAN single point, 2 runs (spin-polarised, light settings): 23 s (4 atoms, 800 k-points) and 80 s (8 atoms, 400 k-points) on 4 vCPUs (AMD EPYC).", "Our DFT code, r²SCAN relaxation, 2 runs (4 atoms, 648 k-points, spin-polarised, 9 steps): 4.0 to 4.2 min each on 4 vCPUs.", "Our DFT code, r²SCAN single point with band energies (16 atoms, 896 k-points, bands at 170 k-points, spin-polarised): 2.1 min on 16 vCPUs (AMD EPYC).", "Our DFT code, r²SCAN single point with density of states (16 atoms, 72 k-points, 576-point k-mesh for the density of states, spin-polarised): 30 s on 16 vCPUs (Intel Xeon).", "Our DFT code, r²SCAN+SOC single point with density of states (16 atoms, 72 k-points, 576-point k-mesh for the density of states): 79 s on 16 vCPUs (AMD EPYC).", "Together these used 3.1 vCPU-hours."]}}